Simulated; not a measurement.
{"formula": "YPt", "space_group": "Pnma", "property": "relaxed structure and ground state", "method": {"name": "revPBE+D3", "program": "dft", "in_general": "The crystal is relaxed with density functional theory in a plane-wave PAW code, using revPBE+D3, with spin. That is revPBE, a GGA functional, with the D3(BJ) correction for dispersion forces. DFT starts from a learned potential's guess (PET-MAD or PET-OMat) where that lies near the starting structure, and from the starting structure too where the guess goes far. A few collinear magnetic orders are tried wherever a moment survives, and the relaxation keeps the starting symmetry unless such an order lowers it. All this is at 0 K, for perfectly ordered crystals, without zero-point energy, spin–orbit coupling or a Hubbard U."}, "values": {"volume_Å3_per_atom": 21.22, "density_g_per_cm3": 11.11, "formation_energy_eV_per_atom": -1.179, "band_gap_eV": 0.0, "magnetic_order": "none"}, "structure": {"cell": {"a": 6.868, "b": 4.494, "c": 5.499}, "sites": [["Y", "4c", 0.1815, 0.25, 0.143], ["Pt", "4c", 0.0433, 0.25, 0.6573]], "relaxed_in": "revPBE+D3", "starting_structure": "a calculated one from the Materials Project", "before_relaxation": {"space_group": "Pnma", "cell": {"a": 7.046, "b": 4.514, "c": 5.552}, "sites": [["Y", "4c", 0.182, 0.25, 0.1396], ["Pt", "4c", 0.0428, 0.25, 0.6529]]}}, "notes_on_the_results": {"notes": ["Relaxed YPt: space group Pnma, 8 atoms in the primitive cell, 21.22 Å³ per atom, 11.11 g/cm³", "Neighbours: Y has 7 Pt (1 at 2.83, 4 at 2.94 and 2 at 2.98 Å) and 8 Y (2 at 3.63, 4 at 3.67 and 2 at 3.71 Å). Pt has 7 Y (1 at 2.83, 4 at 2.94 and 2 at 2.98 Å) and 2 Pt at 2.90 Å.", "Formation energy: −1.179 eV per atom, from hcp Y (space group P6_3/mmc) and fcc Pt (space group Fm-3m).", "Magnetism: no moments. No lower state came from starting with parallel or opposed spins.", "Band gap (revPBE+D3): none, so it is a metal. The density of states at the Fermi level, averaged over about 0.1 eV, is 0.56 per eV per atom."]}, "run_times": {"this_calculation": ["revPBE+D3 single point, 10 runs (8 atoms): from 5 s (48 k-points, spin-polarised) to 11 s (200 k-points, spin-polarised, light settings) on 4 vCPUs (AMD EPYC), summing to 77 s.", "revPBE+D3 single point, 2 runs (16 atoms, 96 k-points, spin-polarised, light settings): 7 to 9 s each on 16 vCPUs.", "revPBE+D3 relaxation (8 atoms, 224 k-points, 6 steps): 10 s on 4 vCPUs (AMD EPYC).", "revPBE+D3 single point with band energies (8 atoms, 240 k-points, bands at 240 k-points): 11 s on 4 vCPUs (AMD EPYC).", "s-dftd3, D3 dispersion energies at several volumes (8 atoms): 1 s on 4 vCPUs (AMD EPYC).", "Together these used 11 vCPU-minutes."]}}